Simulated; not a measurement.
{"property": "binding energies and charge levels of a defect pair", "host": "SiGe, ordered as zinc blende (the real alloy is random)", "formula": "SiGe", "space_group": "F-43m", "defect": "B on a site of Si next to C on a site of Si", "symbol": "B_Si–C_Si", "method": "The defects' values and the gaps are calculated by DFT, and not measured. The main ones are the hybrid HSE06's, with r²SCAN's beside them where those were obtained. The program is the DFT code, a plane-wave PAW code, at 420 eV, with one mean-value k-point in each supercell. In every functional the cell is held at r²SCAN's lattice, and the host's sites and the distances between them are r²SCAN's. At each charge r²SCAN relaxed many starts in the small cell (sites, bonds made or broken, spins and random moves), and the best of those in the main cell. HSE06 then relaxed the best few at the charges that might be stable, with further starts where a carrier might settle on one atom. In the main cell the lowest states' energies add r²SCAN's change from that k-point to a 2×2×2 mesh. Charged cells have Kumagai and Oba's correction (Phys. Rev. B 89, 195205), by our own code, with the static permittivity. Band edges are the perfect crystal's in the same functional, a hybrid's from a coarse mesh plus r²SCAN's change to a fine one, and they aren't shifted to the measured gap. As a check of the size, r²SCAN's lowest structures were relaxed again in the large cell. There is no spin–orbit coupling, dispersion term or vibrational energy. Each run's spin is collinear and fixed. Open shells with no net spin were tried only on dangling bonds in a covalent crystal, or where some moments had turned over by themselves. Holes on separate anions were mostly tried only with parallel spins, so their net spin is undecided.", "known_error": "Against 60 measured levels of pairs, most of them in Si and none a deep one in an oxide, this method's HSE06 missed by 0.09 eV on average and by at most 0.42, so close levels or spins may be in the wrong order, and 14 of the 60 came out metastable or at or beyond a band's edge. Against 18 measured binding energies HSE06 missed by 0.21 eV on average and by at most 0.74, nearly always binding too strongly. Other functionals' values weren't checked against measurements. Levels in wide-gap oxides and nitrides are probably less sure, since they move with the share of exact exchange. The large cell moved about 95% of r²SCAN's levels and bindings by 0.09 eV or less, though it tends to move a layered host's further. Searching 61 defects again, with three times the random moves, found a lower state in HSE06 for 5 of them, by 0.2 to 0.5 eV, and at 7 of 183 stable charges.", "definitions": "The two parts are nearest neighbours of their kinds of site, and an interstitial lies beside its partner or on an atom beside it. A binding energy is the separate parts' energy less the pair's, so it's positive where they attract. At a fixed charge the parts share it in the cheapest way that their counted states allow, which may leave a hole (h⁺) or an electron (e⁻) to the crystal. At a given Fermi level each has its own stable charge, and electrons come and go at that level. A neutral defect is the lowest of its neutral state and its charged ones with their carriers given to the crystal, at the band's edge or self-trapped. Each charge has the lowest sites, shape and spin that were found for it, so a level may join states on unlike sites. Levels are thermodynamic. Stable charges, structures and unlabelled values are HSE06's. A level at or just beyond an edge is of a localised state, and may lie inside the real gap, above all where HSE06's is too narrow. Another functional's values are for the same charges, from its own valence band, and may lie outside its own gap. They're left out where no such state was obtained in it, or its lowest isn't counted. A state isn't counted if a carrier has over 30% of its weight spread on the far half of the atoms, so shallow, hydrogen-like levels are missing, and such a donor or acceptor shows as charged across the gap. Nor is one in which the host breaks down at an extreme charge, by joining its anions with more holes than the parts bring or by further atoms leaving their sites, though most that have a milder charge's shape do count, as do most pairs with v_O at +2. Such states weren't searched in full. A state's energy is its cell's less the perfect cell's, with its electrons exchanged at the valence band's top and no reservoir for its atoms. Its nearest atoms are in Å from its middle. An atom's moment is the spin in its share of the cell, which can be a neighbour's dangling bond's. A small v is a vacancy.", "notes_with_values_in_HSE06_unless_they_name_another_method": ["Some of these results are doubtful; see the notes after them."], "band_gap_eV": {"HSE06": 1.1, "r2SCAN": 0.77}, "binding_energies": {"at_fixed_charge": [{"reaction": "B_Si(-1) + C_Si(0) → B_Si–C_Si(-1)", "binding_eV": {"HSE06": -0.12, "r2SCAN": -0.11, "r2SCAN_in_the_large_cell": -0.09}}], "by_fermi_level_in_HSE06": [{"fermi_level": "the valence band's top", "reaction": "B_Si(-1) + C_Si(0) → B_Si–C_Si(-1)", "binding_eV": {"HSE06": -0.12}}, {"fermi_level": "mid-gap", "reaction": "B_Si(-1) + C_Si(0) → B_Si–C_Si(-1)", "binding_eV": {"HSE06": -0.12}}, {"fermi_level": "the conduction band's bottom", "reaction": "B_Si(-1) + C_Si(0) → B_Si–C_Si(-1)", "binding_eV": {"HSE06": -0.12}}], "between_neutral_defects_in_HSE06": {"binding_eV": {"HSE06": -0.12}, "with_their_carriers_in_the_crystal": ["B_Si–C_Si(-1)", "B_Si(-1)"]}, "further_apart_in_r2SCAN": {"charge": -1, "about": "Some pairings beyond nearest neighbours, on the nearest pair's kinds of site, each relaxed once at its spin, with no search. A negative energy means that it's bound more strongly.", "pairings": [{"sites_apart_Å": 5.55, "energy_above_the_nearest_pair_eV": {"r2SCAN": -0.09}}]}}, "stable_charges_in_HSE06": [-1], "charge_transition_levels": [], "parts_alone": {"B_Si": {"stable_charges_in_HSE06": [-1], "charge_transition_levels": []}, "C_Si": {"stable_charges_in_HSE06": [0], "charge_transition_levels": []}}, "states": [{"method": "HSE06, with r²SCAN's change to the finer mesh in its energy", "charge": -1, "stable_for_fermi_levels_eV": [0.0, 1.1], "net_spin_μB": 0, "structure": "One B lies on a 4-fold site of Si, with 4 Ge at 2.13 to 2.19 Å. One C lies on a 4-fold site of Si, with 4 Ge at 2.08 to 2.15 Å. Those two atoms are 3.74 Å apart.", "energy_eV": {"HSE06": 869.368}, "of_which_Kumagai_Oba_correction_eV": 0.137, "nearest_atoms": ["B -1.32 1.32 -0.01", "C 1.32 -1.32 0.01", "Ge 0.16 -2.56 -1.20", "Ge 2.56 -0.16 -1.20", "Ge 2.54 -2.54 1.21", "Ge -2.62 0.15 -1.23", "Ge -0.15 2.62 -1.23", "Ge 0.02 -0.02 1.10", "Ge -2.57 2.57 1.25"]}], "search": {"charges_tried": [-3, -2, -1, 0, 1], "r2SCAN_relaxations_in_the_small_cell": 222, "r2SCAN_relaxations_in_the_main_cell": 9, "HSE06_relaxations": 1}, "host_crystal": {"lattice": "relaxed in r²SCAN", "primitive_cell_Å": ["2.7725 -2.7725 0.0000", "-2.7725 0.0000 -2.7724", "2.7725 2.7725 0.0000"], "atoms_Å": ["Ge 2.7725 2.7725 0.0000", "Si 1.3863 -1.3863 -1.3862"], "static_permittivity_in_r2SCAN_xx_yy_zz": [13.0, 13.0, 13.0], "supercells": {"small": {"atoms": 64, "nearest_image_Å": 11.1}, "main": {"atoms": 216, "nearest_image_Å": 16.6, "matrix": [[3, 6, 3], [3, 0, 3], [3, 0, -3]], "k_point": [0.23, -0.23, -0.25]}, "large": {"atoms": 512, "nearest_image_Å": 22.2}}}, "notes_on_the_results": {"notes_with_values_in_HSE06_unless_they_name_another_method": ["B_Si–C_Si(-1) is metastable: in r²SCAN the same atoms are 0.79 eV lower as another defect, which isn't counted and wasn't itself searched. There: One B lies on a 4-fold site of Si, with 4 Ge at 2.13 to 2.15 Å. One C lies on a 4-fold site of Ge, with 3 Si at 2.00 to 2.01 Å and 1 Ge at 2.15 Å. One Ge lies 0.33 Å from a 4-fold site of Si, with 1 C at 2.15 Å and 3 Ge at 2.49 to 2.52 Å.", "B_Si(-1) is metastable: in r²SCAN the same atoms are 0.30 eV lower as another defect, which isn't counted and wasn't itself searched. There: One Ge lies 0.31 Å from a 4-fold site of Si, with 1 B at 2.16 Å and 3 Ge at 2.48 Å. One B lies on a 4-fold site of Ge, with 3 Si at 2.08 Å and 1 Ge at 2.16 Å. Those two atoms are 2.16 Å apart.", "C_Si(0) is metastable: in r²SCAN the same atoms are 0.65 eV lower as another defect, which isn't counted and wasn't itself searched. There: One Ge lies 0.33 Å from a 4-fold site of Si, with 1 C at 2.15 Å and 3 Ge at 2.49 Å. One C lies on a 4-fold site of Ge, with 3 Si at 2.00 Å and 1 Ge at 2.15 Å. Those two atoms are 2.15 Å apart."]}, "run_times": ["search of many r²SCAN relaxations, four at a time, in the small cell, 8 runs (64 atoms): 430 to 1,227 s each on 16 vCPUs (AMD EPYC).", "r²SCAN relaxation, in the main cell, 11 runs: 5 to 8 s each on one H100.", "HSE06 band edges, in the primitive cell (2 atoms): 12 s on 32 vCPUs (AMD EPYC).", "r²SCAN band edges, in the primitive cell, 2 runs (2 atoms): 7 to 19 s each on 32 vCPUs (AMD EPYC).", "HSE06 relaxation, in the main cell, 2 runs: 10 to 12 s each on one H100.", "r²SCAN single point, in the main cell on 2×2×2 k-points, 4 runs: 7 to 8 s each on one H100.", "r²SCAN single point, in the main cell: 5 s on one H100.", "r²SCAN relaxation, in the large cell, 2 runs: 13 to 14 s each on one H100."]}